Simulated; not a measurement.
{"formula": "Rb2P3", "space_group": "Fmmm", "property": "dielectric response", "method": {"name": "r²SCAN perturbation theory for the field, and r²SCAN+rVV10 finite displacements for the vibrations, at 0 K", "program": "dft", "known_error": "In our tests against measurements, in r²SCAN, electronic permittivities of main-group and closed-shell compounds were typically 4% too high (65 crystals), and static ones under 20 were 4% off (85, mostly measured at room temperature)."}, "notes": ["In our tests on crystals that have gaps under 1.5 eV and no Pb or Bi, the electronic permittivity was up to 40% off.", "The indices and the reflectance, at normal incidence, hold well below the gap and above the vibrations, and the polarisability is by Clausius and Mossotti's relation. A single permittivity is a mean over directions, and the single index and the reflectance follow from the mean electronic permittivity. The principal indices are listed lowest first, and the birefringence is their spread.", "Tensors have x along a and y in the plane of a and b, and a Born tensor is that of the atom at its site's listed position, with a row for each direction of the field. An element's sites are numbered in the structure's order.", "The listed frequencies are harmonic, at Γ and transverse, with each degenerate set given once. Stability away from Γ wasn't calculated."], "caution": "Some of these results are doubtful; see the notes after them.", "values": {"static_permittivity": 6.95, "electronic_permittivity": 4.43, "ionic_permittivity": 2.52, "refractive_index": 2.1, "principal_refractive_indices": [1.905, 2.182, 2.213], "birefringence": 0.308, "reflectance_below_the_gap": 0.127, "electronic_polarisability_Å3_per_formula_unit": 19.8, "static_permittivity_tensor": [[7.73, 0, 0], [0, 5.59, 0], [0, 0, 7.53]], "electronic_permittivity_tensor": [[4.9, 0, 0], [0, 3.63, 0], [0, 0, 4.76]], "born_charges_e": [{"site": "Rb1", "mean": 1.31, "tensor": [[1.03, 0, 0], [0, 1.16, 0], [0, 0, 1.73]]}, {"site": "Rb2", "mean": 1.04, "tensor": [[1.22, 0, 0], [0, 1.42, 0], [0, 0, 0.48]]}, {"site": "P1", "mean": -0.75, "tensor": [[0.12, 0, 0], [0, -0.9, 0], [0, 0, -1.46]]}, {"site": "P2", "mean": -0.8, "tensor": [[-1.18, 0, 0.76], [0, -0.84, 0], [0.67, 0, -0.37]]}], "infrared_active_frequencies_cm-1": [59, 72, 82, 105, 114, 138, 161, 370, 386, 391, 510], "permittivity_that_each_adds": [0.3, 0.06, 0.01, 0.87, 0.59, 0.59, 0.0, 0.0, 0.05, 0.04, 0.0], "other_optical_frequencies_cm-1": [37, 56, 65, 69, 70, 73, 83, 97, 126, 143, 169, 204, 209, 356, 517, 521], "highest_polar_longitudinal_frequency_cm-1": 510}, "structure": {"cell": {"a": 8.931, "b": 9.609, "c": 14.53}, "sites": [["Rb", "8f", 0.25, 0.25, 0.25], ["Rb", "8h", 0, 0.22, 0], ["P", "8i", 0, 0, 0.3508], ["P", "16n", 0.2083, 0, 0.4259]], "relaxed_in": "r²SCAN+rVV10", "starting_structure": "a measured one from the Crystallography Open Database"}, "ground_state": {"method": "r²SCAN+rVV10", "program": "dft", "energy_above_hull_meV_per_atom": 0, "magnetic_order": "none"}, "notes_on_the_results": {"notes": ["The least direct gap is only 0.93 eV in r²SCAN+rVV10, whose gaps are usually too narrow, so the electronic permittivity and the figures that grow with it may be too large. In our tests r²SCAN's ε∞ was 7% above measurement in GaAs, but 29% in Cu₂O, whose band edge has d states.", "Of the 2.52 that the ions add to the mean permittivity, 0.87 comes from the vibration at 105 cm⁻¹ (kinetic energy 61% P and 39% Rb), 0.59 from that at 114 cm⁻¹ (56% P and 44% Rb) and 0.59 from that at 138 cm⁻¹ (62% P and 38% Rb). The lowest vibration that adds 0.1 or more is at 59 cm⁻¹ (91% Rb), and adds 0.30. The polar vibrations' mean frequency, weighted by what each adds and taken over inverse squares, is 100 cm⁻¹.", "The lowest optical vibration's kinetic energy is 85% P and 15% Rb, and the highest one's 100% P.", "The structure's symmetry forbids piezoelectricity.", "The remaining notes are on the crystal's structure and ground state.", "At its size, the gap in r²SCAN+rVV10 is typically 20 to 40% too narrow, by our tests, and can be under half the real one."]}, "run_times": {"this_property": ["r²SCAN+rVV10 finite-difference Γ-point phonons with their ground state (10 atoms, 75 k-points): 38 s on 16 vCPUs (AMD EPYC).", "r²SCAN DFPT permittivity and Born charges with their ground state (10 atoms, 75 k-points, further k-points of its own for the field's response): 24 s on 16 vCPUs (AMD EPYC).", "Together these used 17 vCPU-minutes."]}}